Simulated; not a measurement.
{"formula": "Cu5Au", "space_group": "Cmmm", "property": "plasma frequency and Fermi velocity", "method": {"name": "r²SCAN", "program": "The DFT code and BoltzTraP2 26.3.1", "known_error": "In our tests on 28 metals, its plasma frequencies missed the measured ones by 13% in the median and were mostly too high, most of all in the magnets Fe and FeSn, at 1.7 and 2.6 times the measured."}, "notes": ["BoltzTraP2 interpolated the bands from 430 irreducible k-points. The sums over the Fermi surface are at 300 K, without spin–orbit coupling. The plasma frequency is Drude's, unscreened. All electrons are taken to have one mean free path λ, which isn't calculated. Correlations that make electrons heavier are left out."], "values": {"plasma_frequency_eV": 7.93, "rms_fermi_velocity_1e5_m_per_s": 10.1, "resistivity_times_mean_free_path_1e-16_ohm_m2": 8.39, "lowest_plasma_frequency_eV": 7.72, "highest_plasma_frequency_eV": 8.31, "resistivity_times_mean_free_path_along_best_axis_1e-16_ohm_m2": 7.97, "resistivity_times_mean_free_path_along_worst_axis_1e-16_ohm_m2": 8.74}, "structure": {"cell": {"a": 3.688, "b": 11.039, "c": 3.689}, "sites": [["Cu", "2a", 0, 0, 0], ["Cu", "4i", 0, 0.3276, 0], ["Cu", "4j", 0, 0.1725, 0.5], ["Au", "2c", 0.5, 0, 0.5]], "relaxed_in": "r²SCAN", "starting_structure": "a calculated one from the Alexandria database"}, "ground_state": {"method": "r²SCAN", "program": "dft", "energy_above_hull_meV_per_atom": 8, "magnetic_order": "none"}, "notes_on_the_results": {"notes": ["The plasma frequency is 8.31 eV along b, 7.73 along c and 7.72 along a, with a root mean square of 7.93. On their own k-mesh, these sums have 0.30 states per eV and atom at the Fermi level.", "The resistivity times λ is 7.97 × 10⁻¹⁶ Ω m² along b, 8.51 along c and 8.74 along a, with a harmonic mean of 8.39."]}, "run_times": {"this_property": ["r²SCAN single point with band energies, 2 runs (6 atoms, 576 k-points): 16 s (bands at 170 k-points) and 23 s (bands at 320 k-points) on 4 vCPUs (AMD EPYC).", "r²SCAN single point with band energies (6 atoms, 576 k-points, bands at 430 k-points): 10 s on 16 vCPUs (AMD EPYC).", "BoltzTraP2, band interpolation and Boltzmann transport, 2 runs (6 atoms, 5 bands): 11 s (170 irreducible k-points) and 12 s (430 irreducible k-points) on 4 vCPUs (Intel Xeon).", "Together these used 6.8 vCPU-minutes."]}}